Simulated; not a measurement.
{"formula": "TlAgCuBr3", "space_group": "P2_1/m", "property": "electric field gradients and quadrupole couplings", "method": {"name": "r²SCAN+rVV10", "program": "dft", "known_error": "In our tests on 74 crystals, 83 quadrupole couplings of various elements lay typically 10% from the measured ones, and within 25% four times in five, though small ones can be far off."}, "notes": ["The gradients are for atoms at rest. Vzz is the tensor's principal value of largest size. A coupling is the size of eQVzz/h, for the isotope's tabulated quadrupole moment Q (Stone, IAEA, INDC(NDS)-0833, 2021). A site's number counts its element's sites in the structure's order.", "Spin–orbit coupling is left out, which can move the gradients at and beside Tl. In our tests it moved some heavy elements' by next to nothing, and Bi's in Bi₂Se₃ by over half.", "We haven't compared a gradient at Tl with measurement, so the known error doesn't cover it.", "The remaining notes are on the crystal's structure and ground state.", "r²SCAN binds monovalent Cu in halides too weakly against divalent Cu and the metal, by 0.3 to 0.5 eV for each Cu atom in our tests against measurement. So it makes the real CuCl, CuBr and CuI unstable, and halides with less Cu too stable.", "r²SCAN+rVV10 puts Cu's and Ag's filled d levels too high, so such a compound's gap is typically 1 to 2 eV too narrow, and can close.", "With spin–orbit coupling a gap in r²SCAN+rVV10 is usually too narrow, so it needn't be nearer the real one than the gap without."], "values": {"sites": {"Tl": {"Vzz_1e21_V_per_m2": -5.22, "asymmetry": 0.77}, "Ag": {"Vzz_1e21_V_per_m2": 1.3, "asymmetry": 0.23}, "Cu": {"Vzz_1e21_V_per_m2": -1.24, "asymmetry": 0.01, "Vzz_axis": "at 44° to its shortest bond (to Br)", "isotope": "63Cu", "quadrupole_coupling_size_MHz": 6.58, "highest_NQR_line_MHz": 3.29}, "Br1": {"Vzz_1e21_V_per_m2": 8.44, "asymmetry": 0.3, "isotope": "79Br", "quadrupole_coupling_size_MHz": 63.0, "highest_NQR_line_MHz": 32.0}, "Br2": {"Vzz_1e21_V_per_m2": 4.68, "asymmetry": 0.8, "isotope": "79Br", "quadrupole_coupling_size_MHz": 34.9, "highest_NQR_line_MHz": 19.2}, "Br3": {"Vzz_1e21_V_per_m2": -15.6, "asymmetry": 0.69, "isotope": "79Br", "quadrupole_coupling_size_MHz": 116, "highest_NQR_line_MHz": 62.6}}}, "structure": {"cell": {"a": 8.907, "b": 4.064, "c": 9.215, "beta": 104.71}, "sites": [["Tl", "2e", 0.1881, 0.25, 0.2283], ["Ag", "2e", 0.6439, 0.25, 0.1167], ["Cu", "2e", 0.0632, 0.25, 0.5805], ["Br", "2e", 0.1202, 0.25, 0.8584], ["Br", "2e", 0.5424, 0.25, 0.8065], ["Br", "2e", 0.7854, 0.25, 0.4649]], "relaxed_in": "r²SCAN+rVV10", "starting_structure": "a calculated one from the Alexandria database"}, "ground_state": {"method": "r²SCAN+rVV10", "program": "dft", "energy_above_hull_meV_per_atom": 29, "magnetic_order": "none"}, "notes_on_the_results": {"notes": ["By Löwdin's projections, Cu's d orbitals hold 9.88 electrons, and dxy + dx²−y² − (dxz + dyz)/2 − dz² is 0.00, with z along the axis of Vzz. These counts move charge from anions to cations, so they compare only between sites with like neighbours, and to about 0.03 electron. A positive imbalance makes Vzz more positive, but uneven p orbitals, which aren't counted, often outweigh it."]}, "run_times": {"this_property": ["r²SCAN+rVV10 single point with electric field gradients (12 atoms, 120 k-points): 12 s on 16 vCPUs (Intel Xeon).", "r²SCAN+rVV10 single point (12 atoms, 120 k-points): 21 s on 16 vCPUs (Intel Xeon).", "Together these used 8.8 vCPU-minutes."]}}